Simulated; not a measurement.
{"formula": "Mg8Pd2Sn3", "space_group": "Cmmm", "property": "optical response and colour of a metal", "method": {"name": "r²SCAN", "program": "dft", "known_error": "In our tests on 21 metals, its reflectance near 633 nm missed the measured one by 4 percentage points in the median, but by 19 to 28 in copper, TiN and AuAl₂, and in an earlier test by 38 in VN."}, "notes": ["The spectrum is that of independent particles, without local fields or spin–orbit coupling. The free electrons' damping isn't calculated, but taken as 0.1 eV. The transitions between bands are smeared by 0.1 eV, and their lifetimes, which would smooth peaks and dips, are left out.", "A reflectance is a flat surface's at normal incidence, and the colour is that of its mirror reflection in daylight. They and ε are means over polarisations. The film is free-standing and has that mean ε, and the sunlight is AM1.5G. The sphere is far smaller than the wavelength, and a value for a range is a mean over photon energy.", "The lowest plasmon is taken as the first energy at which ε₁ rises through zero with an ε₂ under 2, or under 5 if that zero is sharp. The strongest peak of energy loss can lie far higher. Over 8 eV ε₁ often grazes zero, so the plasmon can be many eV wide, and another zero could have counted. Its energy hasn't been tested against measurement."], "values": {"unscreened_plasma_energy_of_free_electrons_eV": 4.08, "least_unscreened_plasma_energy_over_polarisations_eV": 2.69, "polarisation_of_plasmon_and_onset": "along c", "lowest_plasmon_eV": 12.07, "interband_onset_eV": null, "reflectance_percent": {"450 nm": 66, "550 nm": 69, "633 nm": 70, "650 nm": 70}, "permittivity_at_633_nm": {"ε1": -14, "ε2": 24}, "interband_ε2": {"0.5 eV": 60, "0.75 eV": 65, "1 eV": 55, "1.25 eV": 42, "1.5 eV": 33, "2 eV": 23, "3 eV": 12, "5 eV": 3.5}, "plasmonic_quality_−ε1/ε2_at_633_nm": 0.58, "colour_CIELAB": {"L*": 86, "a*": 0, "b*": 2, "C*": 2}, "sunlight_absorbed_by_an_opaque_piece_percent": 31, "daylight_through_a_10_nm_film_percent": 20, "width_of_hyperbolic_range_eV": 0.0, "absorption_of_a_small_sphere_in_water_um2_per_um3": {"400 to 700 nm": 14, "700 to 1350 nm": 3.1}, "mean_interband_ε2_from_800_to_2500_nm": 52}, "structure": {"cell": {"a": 8.888, "b": 13.656, "c": 4.775}, "sites": [["Mg", "4i", 0, 0.171, 0], ["Mg", "4i", 0, 0.3763, 0], ["Mg", "8q", 0.2163, 0.1405, 0.5], ["Pd", "4j", 0, 0.2818, 0.5], ["Sn", "2c", 0.5, 0, 0.5], ["Sn", "4g", 0.2034, 0, 0]], "relaxed_in": "r²SCAN", "starting_structure": "a calculated one from the Alexandria database"}, "ground_state": {"method": "r²SCAN", "program": "dft", "energy_above_hull_meV_per_atom": 120, "magnetic_order": "none"}, "notes_on_the_results": {"notes": ["The free electrons' plasma energy is 4.08 eV (4.5 along a, 2.7 along b and 4.7 along c). The plasmon is given for light polarised along c, where the crystal conducts best. With the transitions between bands, the lowest plasmon lies at 12.07 eV, where that polarisation's ε₁ rises through zero and ε₂, with the free electrons' part, is 0.50.", "For light polarised along c, the ε₂ of the transitions between bands is already over 1 at 0.3 eV, the lowest energy that is looked at, so no onset is given. A clear window, in which it stays under 1 just above the plasmon, is looked for only where the plasmon lies under 5 eV.", "At 633 nm, by axis, ε is −17 + 19i along a, −5.6 + 32i along b and −19 + 23i along c. Depending on the polarisation, it reflects 73% along a, 64% along b and 74% along c, a contrast of 10 points.", "The absorption of a small sphere of it in water has no strong, clear peak between 0.5 and 5 eV, but rises to 153 μm² per μm³ by 5 eV. The sphere's plasmon needs ε₁ near −3.5 and a small ε₂.", "From 0.36 eV to 1.77 eV, ε₁ is negative for one polarisation and positive for another. But to count as hyperbolic it has to be larger in size than ε₂ in both, and no such range is 0.05 eV wide. Within that stretch it comes nearest at 1.08 eV, where ε is −38 + 72i along a, 15 + 33i along b and −9.0 + 58i along c."]}, "run_times": {"this_property": ["r²SCAN single point with independent-particle optics (13 atoms, 224 k-points, 112-point k-mesh for the optics, 173 bands, k·p interpolation between the k-points): 2.6 min on 4 vCPUs (Intel Xeon)."]}}